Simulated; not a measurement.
{"formula": "KScP2O7", "space_group": "P2_1/c", "property": "refractive index and optical absorption", "method": {"name": "r²SCAN by independent particles, moved to HSE06's gap, without excitons, local fields, phonons or spin–orbit coupling", "program": "dft", "known_error": "In our tests on 54 crystals with direct gaps over 1.2 eV, it missed the refractive index measured below the gap by 3% on average, while Abbe numbers were about a quarter too high, and absorption near the edge was often only half the measured."}, "notes": ["The onsets share the error of HSE06's gap. In our tests on 19 crystals other than halides to which it gave over 6 eV, HSE06 missed the measured gap, mostly an edge of absorption, by 0.65 eV on average, and was usually too narrow.", "Coordinates of k are in the reciprocal axes of the conventional cell.", "The remaining notes are on the crystal's structure and ground state.", "The gap in r²SCAN is typically 20 to 30% too narrow, by our tests."], "values": {"refractive_index_at_long_wavelengths": 1.59, "electronic_permittivity": 2.52, "refractive_index_at_589_nm": 1.6, "refractive_index_at_589_nm_by_polarisation": {"at 9° from a": 1.58, "along b": 1.6, "nearly perpendicular to the ab plane": 1.61}, "birefringence_at_long_wavelengths": 0.024, "birefringence_at_589_nm": 0.026, "abbe_number": 66, "onset_of_direct_absorption_at_1_per_μm_eV": 7.19, "onset_above_band_gap_eV": 0.09, "onset_of_direct_absorption_at_10_per_μm_eV": 7.38, "direct_absorption_at_589_nm_per_μm": 0, "efficiency_of_an_ideal_solar_cell_0.5_μm_thick_by_direct_absorption_percent": 0.0}, "structure": {"cell": {"a": 7.455, "b": 10.42, "c": 8.399, "beta": 106.5}, "sites": [["K", "4e", 0.1753, 0.177, 0.0584], ["Sc", "4e", 0.2344, 0.5986, 0.2585], ["P", "4e", 0.1332, 0.5982, 0.8251], ["P", "4e", 0.443, 0.6395, 0.6919], ["O", "4e", 0.0073, 0.0041, 0.2208], ["O", "4e", 0.0777, 0.7307, 0.7506], ["O", "4e", 0.1428, 0.5924, 0.0058], ["O", "4e", 0.325, 0.6112, 0.5166], ["O", "4e", 0.3406, 0.5668, 0.8125], ["O", "4e", 0.3632, 0.0809, 0.7678], ["O", "4e", 0.4547, 0.7193, 0.2401]], "relaxed_in": "r²SCAN", "starting_structure": "a measured one from the Crystallography Open Database"}, "ground_state": {"method": "r²SCAN", "program": "dft", "energy_above_hull_meV_per_atom": 0, "magnetic_order": "none"}, "notes_on_the_results": {"notes": ["Every transition is moved up by 1.51 eV, which makes the least direct gap 7.13 eV, as in HSE06. The band gap in HSE06 is 7.11 eV, and without phonons nothing is absorbed between the two.", "The transition across r²SCAN's least direct gap, at the zone-boundary point k = (0.5, 0, 0), is forbidden or nearly so: its Kane energy 2|p|²/m is under 0.01 eV. The first transition at that point whose mean Kane energy is 1 eV or more lies 0.48 eV higher.", "The polarisations' onsets lie close together: their spread, from where one reaches 1 per μm to where all do, is 0.06 eV.", "Up to 14 eV, the mean ε₂, smoothed by 0.1 eV, has peaks of 2.1 at 7.7 eV, 2.0 at 10.0 eV and 2.5 at 12.5 eV."]}, "run_times": {"this_property": ["HSE06 single point with band energies (44 atoms, 8 k-points, bands at 5 k-points): 36 s on 16 vCPUs (AMD EPYC).", "r²SCAN single point with independent-particle optics (44 atoms, 36 k-points, 306 bands, k·p interpolation between the k-points): 67 s on 16 vCPUs (AMD EPYC).", "r²SCAN single point with independent-particle optics (44 atoms, 36 k-points, 1 k-point for the optics, 111 empty bands): 31 s on 16 vCPUs (AMD EPYC).", "Together these used 36 vCPU-minutes."]}}